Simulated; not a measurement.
{"formula": "CaSnBi", "space_group": "Cmcm", "property": "Bader charges", "method": {"name": "r²SCAN+rVV10, with Bader's analysis of the density", "program": "our DFT code", "known_error": "In our tests on over 100 crystals, our DFT code's and VASP's mean charges of an element differed by 0.01 e in the median, and by about 0.3 e at most, in perchlorates, where our DFT code's match a calculation with all the electrons."}, "notes": ["A Bader charge is not an oxidation state: in a salt it's usually smaller, and in an alloy it also counts how the atoms share the space.", "Our own script averages the atoms' charges, and gives any maximum of the density on a bond between two like atoms of a non-metal or metalloid to those atoms.", "Electrons between the atoms, as in an electride, count as an atom's unless the density has a maximum there.", "The values leave out spin–orbit coupling."], "values": {"mean_charges_e": {"Ca": 1.34, "Sn": -0.44, "Bi": -0.9}, "mean_basin_volumes_Å3": {"Ca": 14.8, "Sn": 32.5, "Bi": 38.8}}, "structure": {"cell": {"a": 4.578, "b": 16.971, "c": 4.435}, "sites": [["Ca", "4c", 0, 0.0974, 0.25], ["Sn", "4c", 0, 0.7434, 0.25], ["Bi", "4c", 0, 0.4297, 0.25]], "relaxed_in": "r²SCAN+rVV10", "starting_structure": "a calculated one from the Alexandria database"}, "ground_state": {"method": "r²SCAN+rVV10", "program": "our DFT code", "energy_above_hull_meV_per_atom": 72, "magnetic_order": "none"}, "run_times": {"this_property": ["Our DFT code, r²SCAN+rVV10 single point with Bader charges (6 atoms, 512 k-points): 29 s on 4 vCPUs (AMD EPYC)."]}}